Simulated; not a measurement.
{"formula": "Pb2Np3S8", "space_group": "C2/m", "property": "relaxed structure and formation energy", "method": {"name": "r²SCAN+rVV10", "program": "dft", "known_error": "On compounds of Pa to Cm in our tests, with or without rVV10, it missed over 50 measured formation enthalpies by 0.07 to 0.08 eV per atom and 147 volumes by 2.2% on average."}, "notes": ["A learned potential took the relaxation's first steps, and DFT finished it. No distortion of lower symmetry was looked for, except any that an order of spins or orbitals brings, so the crystal may be unstable against one.", "The values with spin–orbit coupling rest on a further run, with no atom moved and the spins started along c. All the others leave it out. With Pa to Cm we haven't tested the coupling's effect on the formation energy against measurement, and it can differ much between functionals and between programs.", "The hull is built from a list of measured and predicted phases of these elements, in the same method. Most of those were relaxed by a learned potential and then loosely by DFT, which in a few left the potential's cell as it was.", "In our tests the cohesive energies of Th to Cm missed by up to 1 eV per atom.", "Without spin–orbit coupling, which lowers free atoms of Tl, Pb, Bi and Po, the cohesive energy is too high.", "A label such as Np1 counts that element's sites, in the structure's order.", "The formation energy is relative to fcc Pb, α-Np and orthorhombic S₈.", "Our list of phases has no other structure of this formula, so none was compared.", "A partly filled 5f shell has several states in r²SCAN, and a calculation can end in one that is up to 0.1 eV per atom above the lowest, with another gap and another ranking of the magnetic orders.", "The moments on neptunium are the spins alone, without the orbital moment, which opposes the spin and is usually as large or larger. The real moments on neptunium, and their order, may be quite different, or they may vanish.", "Neptunium has no stable isotope, so this crystal is radioactive.", "r²SCAN+rVV10 can choose the wrong magnetic order, or give one to a crystal that really has none."], "values": {"formation_energy_eV_per_atom": -1.394, "energy_above_hull_meV_per_atom": 95, "cohesive_energy_eV_per_atom": 4.9, "band_gap_eV": 0.89, "gap_is_direct": true, "least_direct_gap_eV": 0.89, "density_g_per_cm3": 6.25, "volume_Å3_per_atom": 28.26, "magnetic_order": "antiferromagnetic", "kind_of_order_is_decided_in_this_method": true, "net_moment_μB_per_formula_unit": 0.0, "formation_energy_with_spin_orbit_eV_per_atom": -1.349, "band_gap_with_spin_orbit_eV": 0.84, "dimensions_of_bonding": 3, "is_polar": false, "nearest_neighbours_Å": {"Np–S": 2.63, "Pb–S": 2.94}, "neighbours": {"Pb": "6 S at 2.94 to 3.10 Å [PbS₆ trigonal prism]", "Np1": "6 S (4 at 2.68 and 2 at 2.72 Å) [NpS₆ octahedron, angles 85 to 95°]", "Np2": "6 S (2 at 2.63, 2 at 2.70 and 2 at 2.75 Å) [NpS₆ octahedron, angles 82 to 96°]", "S1": "3 Np (1 at 2.72 and 2 at 2.75 Å) and 1 Pb at 3.10 Å", "S2": "2 Np at 2.63 Å (95° apart) and 1 Pb at 2.95 Å", "S3": "2 Np at 2.68 and 2.70 Å and 2 Pb at 2.94 and 2.99 Å"}, "shortest_distances_of_other_pairs_Å": {"Np–Np": 3.88}, "lowest_mixture_of_other_formulas": [{"formula": "Np3S5", "space_group": "Pnma", "share_of_atoms": 0.462, "formation_energy_eV_per_atom": -2.07, "structure_is_from": "the Materials Project"}, {"formula": "PbS", "space_group": "Fm-3m", "share_of_atoms": 0.308, "formation_energy_eV_per_atom": -0.671, "structure_is_from": "the Materials Project"}, {"formula": "NpS3", "space_group": "P2_1/m", "share_of_atoms": 0.231, "formation_energy_eV_per_atom": -1.421, "structure_is_by_analogy": true}], "energy_above_that_mixture_meV_per_atom": 95}, "structure": {"cell": {"a": 14.085, "b": 8.028, "c": 6.882, "beta": 109.22}, "sites": [["Pb", "4i", 0.2691, 0, 0.841], ["Np", "2a", 0, 0, 0], ["Np", "4h", 0, 0.2582, 0.5], ["S", "4i", 0.1071, 0, 0.4088], ["S", "4i", 0.3846, 0, 0.5536], ["S", "8j", 0.1139, 0.2294, 0.9004]], "relaxed_in": "r²SCAN+rVV10", "before_relaxation": {"source": "a calculated one from the Alexandria database", "space_group": "C2/m", "cell": {"a": 14.124, "b": 8.031, "c": 6.881, "beta": 108.85}, "sites": [["Pb", "4i", 0.2643, 0, 0.8363], ["Np", "2a", 0, 0, 0], ["Np", "4h", 0, 0.2562, 0.5], ["S", "4i", 0.1045, 0, 0.4051], ["S", "4i", 0.3895, 0, 0.5599], ["S", "8j", 0.1118, 0.2301, 0.8975]]}}, "notes_on_the_results": {"notes": ["Through its 6 S, Pb shares edges with 2 Pb and 3 Np, and corners with 7 Np. Through its 6 S, Np1 shares edges with 2 Pb and 4 Np, and corners with 6 Pb. Through its 6 S, Np2 shares edges with 2 Pb and 4 Np, and corners with 4 Pb.", "Its gap is called direct or indirect in the zone of the magnetic cell, which is twice as large as the crystal's primitive cell and folds its bands. r²SCAN puts the filled 5f levels of neptunium too high and the empty ones too low, so the real gap may be much wider than r²SCAN's.", "Spin–orbit coupling changes the gap by at most a third, and on average narrows the direct gaps by under a third of the least one, so the bands are taken not to be inverted by it."]}, "run_times": {"relaxation_and_ground_state": ["The learned potential PET-OMat, first guess at the structure, which DFT may not use (13 atoms): 11 s on 4 vCPUs (AMD EPYC).", "r²SCAN+rVV10 single point (13 atoms, 30 k-points, spin-polarised): 3.4 min on 4 vCPUs (Intel Xeon).", "r²SCAN+rVV10 single point, 20 runs: from 69 s (13 atoms, 6×6×6 k-mesh, spin-polarised, light settings) to 9.6 min (26 atoms, 72 k-points, spin-polarised, light settings) on 16 vCPUs, summing to 89 min.", "r²SCAN+rVV10 single point (26 atoms, 60 k-points, spin-polarised): 14 min on 32 vCPUs (Intel Xeon).", "r²SCAN+rVV10 relaxation, 6 runs (spin-polarised): from 4.1 min (13 atoms, 144 k-points, 2 steps) to 21 min (26 atoms, 36 k-points, 10 steps) on 16 vCPUs, summing to 74 min.", "r²SCAN+rVV10 relaxation, 4 runs (spin-polarised): from 8.8 min (13 atoms, 120 k-points, 2 steps) to 42 min (26 atoms, 36 k-points, 9 steps) on 32 vCPUs (Intel Xeon), summing to 2.0 h.", "r²SCAN+rVV10 relaxation, with its SCF unconverged (13 atoms, 245 k-points, spin-polarised, 3 steps): 16 min on 16 vCPUs (Intel Xeon).", "r²SCAN+rVV10 single point with band energies, 2 runs (26 atoms, 72 k-points, spin-polarised): 19 min (bands at 36 k-points) and 20 min (bands at 117 k-points) on 32 vCPUs (Intel Xeon).", "r²SCAN+rVV10 single point with band energies (26 atoms, 18 k-points, bands at 12 k-points, spin-polarised): 11 min on 16 vCPUs (Intel Xeon).", "r²SCAN+rVV10+SOC single point with band energies, 2 runs (26 atoms, 18 k-points): 44 min (bands at 12 k-points) and 3.4 h (with a search for the band edges over many further k-points) on 16 vCPUs (Intel Xeon).", "Together these used 210 vCPU-hours."]}}